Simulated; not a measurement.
{"step": "SiH2F2* → SiHF2* + H*", "face": "TaSi₂(10-12)", "about": "Part of a network of reactions for the thermal atomic layer deposition of TaSi2 on itself. The slab was cut from the crystal at rev-vdW-DF2's lattice (a = 4.800, c = 6.586 Å), and is 7.6 Å thick, with its lowest 52% of atoms held and Si outermost. In rev-vdW-DF2 it had the lowest surface energy of 24 endings of 6 low-index faces that aren't polar, each in its smallest cell, at chemical potentials midway between those of the film's equilibria with its two neighbouring solids. In rev-vdW-DF2's tests of this slab with Cl, CO and an adatom, a finer k-mesh than the energies' moved an energy of adsorption by up to 0.009 eV (0.6%), a wider cell (where the site was the same) by 0.01 eV (0.7%), and more held layers by 0.06 eV (3.8%), where the percentages are of those energies' mean size.", "method": "Plane-wave PAW DFT in our DFT code. rev-vdW-DF2 made the structures and vibrations, from starts that learned potentials proposed, and r²SCAN+rVV10, optB88-vdW and RPBE are single points on those structures. optB88-vdW is close kin to rev-vdW-DF2, so their agreement shows little, and RPBE has no dispersion, so it binds large fragments too weakly. A star marks what is adsorbed. Each fragment is alone in its cell on a clean face, where a film that grows is crowded and rough. Energies are electronic, with no zero-point energy unless they say so. The slab is Ta27Si60, with its lowest 45 atoms held, in a cell of 1.53 nm² by 22.5 Å, with a dipole correction. Its k-mesh is 2×2 shifted for structures and 3×3 shifted for energies, which are extrapolated from a Gaussian smearing of 0.2 eV. Each energy had a search for lower electronic states. rev-vdW-DF2's also tested for a magnet, and the other methods have spin only where it found one. Wavenumbers are with the slab held still, so by the reduced mass the stretch of a bond to one of its atoms is too low, by up to about half where that atom is much the lighter. Reactants and products are each at their lowest found, and apart, from runs that aren't among those timed here. For a metal complex that any cycle doses, a whole silane, H2, O2, O3 and N2O, that is only among the forms in which it lands from the gas. Free molecules and solids were relaxed in rev-vdW-DF2 too, in cells and meshes of their own, and each method has one cutoff for them and the slab. Atoms count as bonded within 1.22 times the sum of their covalent radii plus 0.1 Å, and hollows of different stacking aren't told apart.", "search": "The learned potential PET-MAD began 18 scans and 40 guesses with the bonds half made, and refined the lowest, which it also tried at 24 other places. Another learned potential climbed from 32 copies of the lowest tops. DFT tried 2 of the lowest paths, and a lower one may exist. Moves between sites and conformers are taken to be faster than the step. One calculator jumped between all these structures, which is the likely cause of any warning on its trajectory's energy.", "known_errors": ["Against 15 barriers of small molecules on Ru, Rh, Ir and NiAl, derived from measurements (three are those of functionals that match molecular beams, one of them RPBE), the mean absolute error was 0.41 eV (46% of the mean size) in rev-vdW-DF2, 0.50 (55%) in r²SCAN+rVV10, 0.35 (39%) in optB88-vdW and 0.16 (18%) in RPBE. On average rev-vdW-DF2 put the 7 from the gas 0.56 eV (77%) too low, the 5 splittings on the surface 0.29 eV (31%) too low and the 3 recombinations 0.28 eV (22%) too high. In rev-vdW-DF2, 29 differences between them of over 0.2 eV (0.87 on average) were 58% off, and 86% had the right sign. So rev-vdW-DF2 missed our pass mark (0.2 eV and 25%, with differences under 50% off and 85% right in sign). RPBE met it. Trends between faces are barely tested. No measured case had a halogen, a precursor or a large ligand, or was on Mo or a silicide.", "A random 162 steps were searched again on PET-MAD alone, about three times as hard and from another seed. In rev-vdW-DF2 its top was over 0.1 eV lower (about 14% of a typical barrier) in 24, and that much higher in 11. Only 10 of the lower ones were converged saddles that lead to the products, and those were at most 0.5 eV lower.", "As a test of the program alone, VASP made r²SCAN+rVV10 single points on the same structures for 1099 steps of smaller fragments without spin. Its barriers differed from our DFT code's by a mean 0.004 eV (0.6% of their mean size), and by at most 0.03."], "outcome": "The top is a saddle that was converged on DFT's forces, with a negative curvature along its mode. DFT relaxations from its two sides gave the structures before and after it. Those could stop at 0.05 eV/Å, so either may be a shelf and no true minimum.", "top_above_the_reactants_eV": {"rev-vdW-DF2": 0.09, "r²SCAN+rVV10": 0.11, "optB88-vdW": 0.11, "RPBE": 0.11, "range": "0.02 eV, 19% of their mean size (0.02 eV without RPBE)"}, "top_above_the_free_molecule_eV": {"rev-vdW-DF2": -0.72, "r²SCAN+rVV10": -0.84, "optB88-vdW": -0.56, "RPBE": -0.02, "range": "0.82 eV, 153% of their mean size (0.28 eV without RPBE)", "signs": "too near zero to tell"}, "reaction_energy_eV": {"rev-vdW-DF2": -0.22, "r²SCAN+rVV10": -0.23, "optB88-vdW": -0.22, "RPBE": -0.18, "range": "0.05 eV, 24% of their mean size (0.01 eV without RPBE)", "signs": "agree"}, "rates": {"about": "By transition-state theory, at kT/h over the highest in free energy of the top and the two sides, with no tunnelling, diffusion or count of equivalent paths. Where two fragments meet, a constant is per site, and is to be multiplied by both coverages. The adsorbate's atoms vibrate harmonically on a rigid slab, with imaginary modes and those under 50 cm⁻¹ raised to that, which understates the entropy of what is loosely bound.", "°C": [200, 300, 400], "forward": {"rev-vdW-DF2_zero_point_change_to_the_top_eV": -0.07, "rev-vdW-DF2_prefactor_over_the_top_at_300_°C_per_s": "1.1e+13", "log10_rate_constant_per_s": {"rev-vdW-DF2": [12.7, 12.8, 12.9], "r²SCAN+rVV10": [12.5, 12.7, 12.8], "optB88-vdW": [12.5, 12.7, 12.8], "RPBE": [12.6, 12.7, 12.8], "range": [0.2, 0.1, 0.1], "range_without_RPBE": [0.2, 0.1, 0.1]}}, "backward": {"rev-vdW-DF2_zero_point_change_to_the_top_eV": -0.05, "rev-vdW-DF2_prefactor_over_the_top_at_300_°C_per_s": "6.5e+12", "log10_rate_constant_per_s": {"rev-vdW-DF2": [9.9, 10.5, 10.9], "r²SCAN+rVV10": [9.6, 10.2, 10.6], "optB88-vdW": [9.7, 10.3, 10.7], "RPBE": [10.2, 10.7, 11.1], "range": [0.6, 0.5, 0.5], "range_without_RPBE": [0.3, 0.3, 0.3]}}, "from_the_gas": {"about": "Of an ideal gas that is trapped at every collision, and then either leaves or takes this step, on 15 sites a nm².", "collisions_per_site_and_s_at_10_Pa": [9800.0, 8900.0, 8200.0], "log10_chance_per_collision": {"rev-vdW-DF2": [0.0, 0.0, 0.0], "r²SCAN+rVV10": [0.0, 0.0, 0.0], "optB88-vdW": [0.0, 0.0, -0.1], "RPBE": [-3.5, -3.5, -3.5], "range": [3.5, 3.5, 3.5], "range_without_RPBE": [0.0, 0.0, 0.1]}}}, "in_rev-vdW-DF2": {"apart": {"SiH2F2*": "Si to 1 Si and 2 Ta; H to 1 Ta (×2)", "SiHF2*": "Si to 1 Si and 2 Ta; H to 1 Ta", "H*": "H to 1 Si and 1 Ta"}, "along_the_path": {"before": {"eV_against_the_top_on_the_structures_mesh": -0.09, "parting_Si2–H4_Å": 1.7, "bonded": "Si to 1 Si and 2 Ta; H to 1 Ta (×2)"}, "top": {"eV_against_the_top_on_the_structures_mesh": 0.0, "parting_Si2–H4_Å": 2.1, "bonded": "Si to 1 Si and 2 Ta; H to 1 Ta (×2)"}, "after": {"eV_against_the_top_on_the_structures_mesh": -0.19, "parting_Si2–H4_Å": 2.77, "bonded": "Si to 1 Si and 2 Ta; H to 1 Ta; H to 1 Si and 1 Ta"}}, "at_the_top": {"bonds_to_the_slab_Å": {"Si2–Ta(s)": [2.59, 2.77], "Si2–Si(s)": [2.71], "H3–Ta(s)": [1.91], "H4–Ta(s)": [1.86]}, "own_bonds_Å": {"F1–Si2": 1.62, "Si2–H3": 1.67, "Si2–F5": 1.62}, "bader_charge_e": -0.79, "bader_charges_e": {"F1": -0.85, "Si2": 1.89, "H3": -0.61, "H4": -0.35, "F5": -0.87}, "work_function_eV": {"clean": 4.94, "with_it": 5.15}, "d_band_centre_of_the_bonded_atoms_when_clean_eV": 0.62, "largest_move_of_a_slab_atom_Å": 0.17, "wavenumbers_cm-1": "540i 80 107 131 180 195 286 368 531 595 787 806 1280 1478 1557", "structure_Å": "F1 0.00 0.00 2.43; Si2 -0.82 -0.72 1.22; H3 0.17 -2.07 1.22; H4 -1.19 1.25 0.59; F5 -2.06 -1.29 2.09; Ta(s) -1.01 0.44 -1.08; Ta(s) 0.34 -2.40 -0.65; Si(s) 1.47 0.01 -0.04"}}, "run_times": ["a search for a fragment's poses with the learned potential PET-MAD (92 atoms): 369 s on 16 vCPUs (AMD EPYC).", "a search for a step's saddles with the learned potential PET-MAD (92 atoms): 373 s on 16 vCPUs (AMD EPYC).", "rev-vdW-DF2 search for a saddle and its ends in our DFT code, with the learned potential PET-MAD choosing the steps (92 atoms): 457 s on 16 vCPUs (AMD EPYC).", "rev-vdW-DF2 relaxation of a slab in our DFT code (87 atoms): 36 s on 16 vCPUs (AMD EPYC).", "rev-vdW-DF2 single point on a slab in our DFT code, with a search for lower electronic states, 3 runs (87 to 92 atoms): 24 to 279 s each on 16 vCPUs (AMD EPYC).", "r²SCAN+rVV10 single point on a slab in our DFT code, with a search for lower electronic states, 2 runs (87 to 92 atoms): 109 to 146 s each on 16 vCPUs (AMD EPYC).", "optB88-vdW single point on a slab in our DFT code, with a search for lower electronic states, 2 runs (87 to 92 atoms): 45 to 50 s each on 16 vCPUs (AMD EPYC).", "RPBE single point on a slab in our DFT code, with a search for lower electronic states, 2 runs (87 to 92 atoms): 39 to 44 s each on 16 vCPUs (AMD EPYC).", "searches for saddles and their ends with a learned potential, and not DFT (92 atoms): 28 s on one shared H100.", "rev-vdW-DF2 force constants of an adsorbate by finite differences in our DFT code (92 atoms): 425 s on 16 vCPUs (AMD EPYC)."]}